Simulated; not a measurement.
{"title": "Y dissolved in ZrC", "series": ["Guests in ZrC, on the Zr site", "Y in conducting carbides, on a metal's site"], "method": "Plane-wave PAW DFT in our DFT code, in a neutral periodic cell of the ideal crystal, of fixed size, at 0 K, with no zero-point energy or spin–orbit coupling. The learned potentials PET-MAD-S 1.6 and PET-OMat-S 1.0 proposed starting structures, and give none of the values. r²SCAN relaxed them with quicker settings: a 2×2×2 k-mesh, a smearing of 0.2 eV, coarser grids, larger cores for a host's late metals, and plane waves that fade out around 390 eV. r²SCAN's energies are single points at those structures, on a 5×5×5 mesh (interpolated from a coarser one) with that cutoff at 390 eV and a search for lower electronic and magnetic states, and are extrapolated from a smearing of 0.1 eV to none. PBEsol, RPBE and optB86b-vdW gave single points on the coarse mesh, with spin only where r²SCAN has moments and with those structures stretched to each one's own lattice, and take r²SCAN's correction for the mesh.", "definitions": "A solution energy is that of putting one guest atom in the crystal, and is positive where that costs energy. The guest comes from hexagonal close-packed Y. A removed host atom goes to a reservoir at either of two limits. Each is where the host meets that pure element (hexagonal close-packed Zr; diamond) or, if that comes first, where the other element's vacancies cost nothing. Each method has its own limits, which are named as in r²SCAN. These are outer bounds, which ignore antisites, the host's other compounds and any that the guest would form. A relaxation volume is by how much the defect would swell a free crystal, from the cell's pressure. The strain energy is roughly what that swelling would take off the solution energy, and hasn't been taken off. A route's highest saddle includes the making of any vacancy, and so is its activation energy in equilibrium, along its easiest direction. Routes and sites that aren't listed aren't compared, and may be lower.", "known_errors": "These solution energies haven't been checked against measurements. In compounds, activation energies were on average 51% off the measured ones, and 9 of 10 were too high. That misses our mark for the values. In tests, a final mesh 1.6 times as dense moved 9 solution energies by 0.03 eV on average (0.9% of their size, and 0.06 eV at most). Cells of twice the size moved 15 solution energies by 0.05 eV on average (1.4% of their size, and 0.19 eV at most). VASP in our DFT code's place moved 9 solution energies by 0.01 eV on average (0.3% of their size, and 0.03 eV at most).", "doubts": ["Some of these results are doubtful; see the notes after them."], "host": {"name": "ZrC", "structure": "rock salt", "space_group": "Fm-3m (225)", "r²SCAN lattice constants, Å": [4.712, 4.712, 4.712], "r²SCAN bulk modulus, GPa": 230, "supercell": "128 sites, at least 13.33 Å from their images", "formation energy, eV per atom": {"r²SCAN": -1.06, "PBEsol": -0.93, "RPBE": -0.92, "optB86b-vdW": -0.99}, "r²SCAN mean Bader charges, e": {"Zr": 2.0, "C": -2.0}, "r²SCAN chemical potentials, in eV from the pure elements'": {"Zr-rich (where C vacancies cost nothing)": {"Zr": -0.98, "C": -1.14}, "C-rich": {"Zr": -2.13, "C": 0.0}}}, "sites": {"on the Zr site": {"solution energy, eV": {"against pure Zr": {"r²SCAN": 1.81, "PBEsol": 1.82, "RPBE": 1.77, "optB86b-vdW": 1.72}, "Zr-rich (where C vacancies cost nothing)": {"r²SCAN": 0.82, "PBEsol": 0.92, "RPBE": 0.8, "optB86b-vdW": 0.93}, "C-rich": {"r²SCAN": -0.32, "PBEsol": -0.05, "RPBE": -0.07, "optB86b-vdW": -0.26}}, "agreement": "r²SCAN, PBEsol, RPBE and optB86b-vdW put its value against pure Zr from 1.72 to 1.82 eV, a spread of 6% of r²SCAN's value.", "in r²SCAN": {"guest's nearest atoms' distances, Å": {"C": [2.43, 2.43, 2.43, 2.43, 2.43, 2.43]}, "guest's Bader charge, e": 1.76, "guest's Bader volume, Å³": 12.2, "guest's moment, μB": 0.0, "relaxation volume, Å³": 5.1, "those distances in the perfect crystal, Å": {"C": [2.36, 2.36, 2.36, 2.36, 2.36, 2.36]}, "guest's distance from the site, Å": 0.0, "largest move of a host atom, Å": 0.07, "strain energy of the fixed cell, eV": 0.01, "atoms around the guest (x y z from it, Å)": "C 0.00 0.00 -2.43; C 0.00 0.00 2.43; C -2.43 0.00 0.00; C 0.00 -2.43 0.00; C 2.43 0.00 0.00; C 0.00 2.43 0.00; Zr -2.36 0.00 2.36; Zr 0.00 2.36 -2.36; Zr 2.36 -2.36 0.00; Zr 2.36 0.00 -2.36; Zr 0.00 -2.36 2.36; Zr -2.36 2.36 0.00; Zr -2.36 -2.36 0.00; Zr -2.36 0.00 -2.36; Zr 2.36 0.00 2.36; Zr 0.00 2.36 2.36; Zr 0.00 -2.36 -2.36; Zr 2.36 2.36 0.00"}}}, "compared": {"Zr-rich (where C vacancies cost nothing)": {"each route's highest saddle over the guest on its lowest site, eV": {"by Zr vacancies": {"r²SCAN": 11.62, "PBEsol": 11.73, "RPBE": 10.69, "optB86b-vdW": 11.85}}}, "C-rich": {"each route's highest saddle over the guest on its lowest site, eV": {"by Zr vacancies": {"r²SCAN": 10.48, "PBEsol": 10.76, "RPBE": 9.81, "optB86b-vdW": 10.67}}}}, "notes_on_the_results": {"doubts": ["The route by Zr vacancies has doubts, which its own record lists."]}, "run_times": ["r²SCAN relaxation of the perfect supercell, in our DFT code (128 atoms): 56 s on 16 vCPUs (AMD EPYC).", "r²SCAN single points at the full cutoff, on the fine mesh with a search for lower electronic states, and on the coarse mesh, in our DFT code (128 atoms): 667 s on 16 vCPUs (AMD EPYC).", "single points in PBEsol, RPBE, optB86b-vdW, in our DFT code (128 atoms): 83 s on 8 vCPUs (AMD EPYC).", "relaxations of a reference crystal or molecule in each functional, in our DFT code, 8 runs (2 to 8 atoms): 4 to 22 s each on 8 vCPUs (AMD EPYC, Intel Xeon).", "a search for single sites' forms with the learned potential PET-OMat-S 1.0, which only proposes structures (128 atoms): 73 s on 4 vCPUs (AMD EPYC).", "r²SCAN relaxations of one site, in our DFT code (128 atoms): 84 s on 8 vCPUs (AMD EPYC 9755).", "r²SCAN single points at the full cutoff, on the fine mesh with a search for lower electronic states, and on the coarse mesh, in our DFT code (128 atoms): 26 s on one H100.", "single points in PBEsol, RPBE, optB86b-vdW, in our DFT code (128 atoms): 19 s on one H100."]}